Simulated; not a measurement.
{"formula": "K2NaIrO6", "space_group": "Fm-3m", "property": "spin–orbit splittings at the band edges", "method": {"name": "r²SCAN with spin–orbit coupling", "program": "dft", "known_error": "In our tests on 11 semiconductors with no atom heavier than tellurium, r²SCAN's split-off energies were typically 5% under the measured ones (in Carrier and Wei, arXiv:cond-mat/0403409), while its gaps are usually too narrow, and its spin splittings have had only one test against measurement (Sakano et al., arXiv:1205.3005)."}, "notes": ["The bands, and so the gap, were made self-consistent with spin–orbit coupling, with no atom moved.", "The crystal has an inversion, which with time reversal keeps every level twofold, so no band's spins are split."], "caution": "The crystal's structure or ground state is in some doubt; see the notes after the results.", "values": {"r²SCAN_gap_without_the_coupling_eV": 0.45, "r²SCAN_gap_with_the_coupling_eV": 0.41, "valence_top_at": "Γ", "conduction_bottom_at": "X", "valence_split_off_energy_eV": 0.019, "valence_spin_splitting_meV": 0, "valence_spin_splitting_coefficient_α_eV_Å": 0, "conduction_spin_splitting_meV": 0, "conduction_spin_splitting_coefficient_α_eV_Å": 0}, "structure": {"cell": {"a": 8.277}, "sites": [["K", "8c", 0.25, 0.25, 0.25], ["Na", "4a", 0, 0, 0], ["Ir", "4b", 0.5, 0.5, 0.5], ["O", "24e", 0.2783, 0, 0]], "relaxed_in": "r²SCAN", "starting_structure": "a calculated one from the Alexandria database"}, "ground_state": {"method": "r²SCAN", "program": "dft", "energy_above_hull_meV_per_atom": 74, "magnetic_order": "none"}, "notes_on_the_results": {"notes": ["Without the coupling, the valence edge at Γ is a threefold level. With it, the edge there is fourfold, counting spins, and a twofold level lies 19 meV lower, which is the split-off energy.", "Without the coupling, the conduction edge isn't a threefold level that lies clear of the other bands, so it gets no split-off energy.", "The remaining notes are on the crystal's structure and ground state.", "In r²SCAN, a gap as narrow as this crystal's is often half the real one, or less."]}, "run_times": {"this_property": ["r²SCAN+SOC single point with band energies (10 atoms, 5×5×5 k-mesh, with a search for the band edges over many further k-points): 8 s on 16 vCPUs (Intel Xeon)."]}}